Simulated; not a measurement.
{"formula": "Ag2InF5", "space_group": "Pnma", "property": "orbital make-up of the electronic states", "method": {"name": "r²SCAN, with Löwdin's projections of the states", "program": "our DFT code", "known_error": "In our tests on 61 crystals, our DFT code and VASP agreed within 0.05 eV on a centre and 1 point on a share nine times in ten, but another choice of orbitals often changes a share by 10 to 60% of itself, and typically moves a centre by 0.1 eV, or by 0.3 for an early metal's d and 0.7 for a metal's p."}, "notes": ["Our DFT code projects the states on free atoms' orbitals, made orthogonal by Löwdin's method, and our own script averages over energy, so counts and shares are approximate.", "A shell's centre is the mean energy of the middle 80% of its filled states, over all its element's atoms, and its marks are the means around their 10% and 90% points. Its count includes its share of the bonds, so a formally empty shell has one too.", "What a shell has below the lowest energy that is counted, as in the 2s bands of N, O and F, is left out, so its count can be short.", "Energies are from the valence-band top, and states are counted down to −12 eV, or −17 for In 5s. A shell may have gaps between its marks, so its centre is a mean and needn't be a level. Weight in a distant band can pull a mark far out, and the centre too.", "The shares of the highest filled and the lowest empty state are means over any states that are degenerate with them. Those within 0.3 eV can differ, since a flatter band nearby can outweigh that state.", "These states are calculated without spin–orbit coupling, which would split In 5p.", "The remaining notes are on the crystal's structure and ground state.", "r²SCAN puts Cu's and Ag's filled d levels too high, so such a compound's gap is typically 1 to 2 eV too narrow, and can close."], "caution": "Some of these results are doubtful; see the notes after them.", "structure": {"cell": {"a": 10.078, "b": 6.843, "c": 6.192}, "sites": [["Ag", "8d", 0.1711, 0.006, 0.0437], ["In", "4c", 0.0043, 0.25, 0.5698], ["F", "4c", 0.0152, 0.25, 0.9131], ["F", "4c", 0.1736, 0.25, 0.3782], ["F", "4c", 0.3034, 0.25, 0.8304], ["F", "8d", 0.0764, 0.5403, 0.6564]], "relaxed_in": "r²SCAN", "starting_structure": "a calculated one from the Alexandria database"}, "values": {"filled_shells": {"Ag 4d": {"electrons_per_atom": 10.0, "centre_eV": -0.68, "lower_mark_eV": -2.3, "upper_mark_eV": -0.2}, "In 5s": {"electrons_per_atom": 0.4, "centre_eV": -6.5, "lower_mark_eV": -6.9, "upper_mark_eV": -5.5}, "In 5p": {"electrons_per_atom": 0.5, "centre_eV": -4.98, "lower_mark_eV": -5.5, "upper_mark_eV": -3.1}, "F 2p": {"electrons_per_atom": 5.6, "centre_eV": -3.94, "lower_mark_eV": -5.5, "upper_mark_eV": -2.4}}, "shares_within_0.3_eV_of_the_valence_band_top_percent": {"Ag 4d": 81, "F 2p": 18, "the rest": 1}, "shares_within_0.3_eV_of_the_conduction_band_bottom_percent": {"In 5s": 19, "F 2p": 4, "In 5p": 1, "Ag 4d": 1, "the rest": 75}, "shares_of_the_highest_filled_state_percent": {"Ag 4d": 76, "F 2p": 23, "the rest": 1}, "shares_of_the_lowest_empty_state_percent": {"In 5s": 19, "F 2p": 2, "Ag 4d": 1, "the rest": 78}}, "ground_state": {"method": "r²SCAN", "program": "our DFT code", "energy_above_hull_meV_per_atom": 0, "magnetic_order": "none"}, "notes_on_the_results": {"notes": ["The rest of the states lies in shells that aren't named, such as most elements' outer s, or in no orbital, as between the atoms. At the conduction-band bottom it is so large that the named shells are a poor description. Most metals' empty p shells aren't projected on, so their neighbours' counts and shares take in part of that weight."]}, "run_times": {"this_property": ["Our DFT code, r²SCAN single point with density of states (32 atoms, 48 k-points, 432-point k-mesh for the density of states): 1.7 min on 16 vCPUs (Intel Xeon)."]}}